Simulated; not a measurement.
{"formula": "LaYbO3", "space_group": "Pnma", "property": "electronic permittivity and Born charges", "method": {"name": "HSE06 perturbation theory, with the ions held, on the structure from r²SCAN, in its magnetic order and averaged over that order's domains", "program": "dft", "known_error": "In our tests of HSE06 on 15 magnetic insulators, beside four in which it gave no value or didn't finish, the electronic permittivity was typically 6% from the measured one, and no crystal's mean error was much over 10%, except in two compounds of Eu, whose values were 20 and 51% too high."}, "notes": ["The indices and the reflectance, at normal incidence, hold well below the gap and above the vibrations, and the polarisability is by Clausius and Mossotti's relation. A single permittivity is a mean over directions, and the single index and the reflectance follow from the mean electronic permittivity. The principal indices are listed lowest first, and the birefringence is their spread.", "Tensors have x along a and y in the plane of a and b, and a Born tensor is that of the atom at its site's listed position, with a row for each direction of the field. An element's sites are numbered in the structure's order.", "The structure's stability wasn't tested in HSE06.", "The values leave out spin–orbit coupling.", "The remaining notes are on the crystal's structure and ground state.", "r²SCAN binds trivalent Yb too weakly, by about 0.6 eV for each Yb atom beyond its usual error, and divalent YbCl₂ by 0.4, in our tests against measurement. It also puts Yb's filled 4f levels too high, which narrows the gap of a compound of divalent Yb or closes it.", "Beside the open 4f shell of trivalent Ce, Eu or Yb, the gap in r²SCAN usually opens at the 4f levels, and was 4 to 8 times too narrow in our tests on five oxides.", "With spin–orbit coupling a gap in r²SCAN is usually too narrow, so it needn't be nearer the real one than the gap without.", "r²SCAN can choose the wrong magnetic order, or give one to a crystal that really has none."], "caution": "Some of these results are doubtful; see the notes after them.", "values": {"electronic_permittivity": 4.08, "refractive_index": 2.02, "principal_refractive_indices": [1.99, 2.03, 2.042], "birefringence": 0.052, "reflectance_below_the_gap": 0.114, "electronic_polarisability_Å3_per_formula_unit": 8.93, "electronic_permittivity_tensor": [[4.12, 0, 0], [0, 3.96, 0], [0, 0, 4.17]], "born_charges_e": [{"site": "La", "mean": 4.08, "tensor": [[4.21, 0, 0.15], [0, 3.71, 0], [0.33, 0, 4.32]]}, {"site": "Yb", "mean": 3.77, "tensor": [[3.77, -0.17, 0.19], [-0.13, 3.72, 0.23], [0.09, 0.1, 3.81]]}, {"site": "O1", "mean": -2.64, "tensor": [[-2.29, 0, -0.44], [0, -2.85, 0], [-0.47, 0, -2.79]]}, {"site": "O2", "mean": -2.6, "tensor": [[-2.85, 0.25, 0.27], [0.29, -2.29, 0.1], [0.26, 0.08, -2.67]]}]}, "structure": {"cell": {"a": 6.015, "b": 8.406, "c": 5.835}, "sites": [["La", "4c", 0.0491, 0.25, 0.4845], ["Yb", "4a", 0, 0, 0], ["O", "4c", 0.4452, 0.25, 0.6225], ["O", "8d", 0.1975, 0.5658, 0.6966]], "relaxed_in": "r²SCAN", "starting_structure": "a calculated one from the Materials Project"}, "ground_state": {"method": "r²SCAN", "program": "dft", "energy_above_hull_meV_per_atom": 0, "magnetic_order": "ferromagnetic", "kind_of_order_is_decided_in_this_method": false}, "notes_on_the_results": {"notes": ["Where the gap without exact exchange is narrow or closed, as it is here, HSE06's electronic permittivity can be far off.", "The remaining notes are on the crystal's structure and ground state.", "The crystal's relaxation began in space group Pna2_1 with 20 atoms in the primitive cell, and ended within 0.03 Å of the higher symmetry of space group Pnma.", "The magnetic order is undecided, since the lowest states are too close to rank with confidence.", "The gap depends on the order: in r²SCAN and on the same k-points, another state, with opposed spins and no net moment, has a gap that is 0.10 eV wider."]}, "run_times": {"this_property": ["HSE06 single point (20 atoms, 36 k-points, spin-polarised): 35 min on 16 vCPUs (Intel Xeon).", "HSE06 DFPT permittivity and Born charges with their ground state (20 atoms, 36 k-points, spin-polarised): 49 min on 32 vCPUs (Intel Xeon).", "Together these used 35 vCPU-hours."]}}